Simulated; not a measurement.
{"material": "Rh(111) on MgTiO₃(10−14) (ilmenite structure)", "family": "metal films on oxides and halides", "design": {"metal": "Rh(111)", "substrate": "MgTiO3(10-14)"}, "interface": "Rh(111) on MgTiO₃(10−14) (ilmenite structure)", "metal_structure": "fcc", "model": "A clean film on a clean face, at 0 K. It is strained to a common cell with at least six of its atoms to a layer, and never to a smaller one or a multiple of that, even where the two lattices match, so it usually meets the face at many different sites. The work of adhesion is the work to part them, or twice the metal's surface energy if that is less. The contact angle follows from it by the Young–Dupré equation.", "method": "r²SCAN+rVV10 with PAW at 450 eV, in the DFT code. The learned potential PET-MAD searched for the face's reconstruction and the film's placing, and DFT relaxed the lowest that it found, with the ceramic's lower half held and the film's outer layers rigid. There is no dipole correction. Each material's crystal and surface energy, and an insulator's band edges, were calculated once beforehand, and aren't among this design's timed runs.", "check_against_measurements": {"summary": "The work of adhesion was compared with published wetting, mostly read at second hand (Harding 1970, Ogino 1973, Li 1992, Gladkikh 2015, and others). Nearly all is of liquid drops, whose works were divided by 0.78, the median ratio of the liquids' measured tensions to the calculated surface energies. On 46 pairs, changes were 0.73 J/m² off, against 0.84 for predicting none, but changes of substrate alone were no better than predicting none, and Fe, Co and Ni on silica came out about 1 J/m² too low. So the least change is supported only for a change of metal. A single contact angle, fitted to all pairs, does better, at 0.60. Pairs that reacted in the laboratory were left out, though some are allowed here, such as Ti on MgO. The angle was not scored, and the height and the barrier are unchecked. Three pairs that were found later, on Y₂O₃ and BaTiO₃, were missed by 0.4 to 0.6 J/m², and leave those figures nearly as they are. Only 16 of the listed crystals were compared, so the rest are unchecked, as are films of Sb, Bi and compounds.", "properties": {"work of adhesion": {"bar": "missed, with an error in a change of 0.73 J/m² where at most 0.45 was allowed, and 73% of signs right where 80% were needed", "least_change_taken_as_resolved": "0.8 J/m²"}}, "failed": {"a work of adhesion's change between two substrates": "an error in a change of 0.68 J/m², against a bar of 0.45 and 0.60 for predicting no change"}}, "warnings": ["There is no Hubbard U, and no spin unless the metal is a magnet, so electrons that pass to the oxide's cations are poorly described."], "work_of_adhesion_J_per_m2": 1.17, "work_to_part_J_per_m2": 1.17, "work_to_part_before_sides_relax_J_per_m2": 1.56, "work_to_part_by_PET_MAD_J_per_m2": 0.71, "given_back_as_sides_relax_J_per_m2": {"film": 0.12, "ceramic": 0.28}, "contact_angle_degrees": 124, "metal_surface_energy_J_per_m2": 2.67, "ceramic_surface_energy_mean_of_both_faces_J_per_m2": 1.35, "first_layer_above_highest_ceramic_atom_angstrom": 1.7, "first_layer_to_nearest_ceramic_atom": {"Rh–O": {"least_angstrom": 1.96, "mean_angstrom": 2.65, "film_atoms": 12, "film_atoms_near_the_least": 5, "near_means_within_angstrom": 0.35}, "Rh–Mg": {"least_angstrom": 2.72, "mean_angstrom": 3.47, "film_atoms": 12, "film_atoms_near_the_least": 3, "near_means_within_angstrom": 0.35}, "Rh–Ti": {"least_angstrom": 2.89, "mean_angstrom": 3.52, "film_atoms": 12, "film_atoms_near_the_least": 4, "near_means_within_angstrom": 0.35}}, "in_the_top_angstrom_of_a_cell_of_the_bare_face": "3 O and 1 Ti", "area_angstrom2": 74.9, "film_principal_strains": [0.0673, -0.0586], "angle_as_laid_between_film_shortest_in_plane_bond_and_face_shortest_repeat_degrees": 0.0, "k_mesh": [5, 2, 1], "electron_barrier_with_HSE06_edges_eV": 1.43, "ceramic_HSE06_gap_on_its_mesh_eV": 5.34, "barrier_range_over_the_middle_atoms_eV": 0.23, "barrier_definition": "The bulk's HSE06 conduction edge, lined up on the electrostatic potential at the slab's middle atoms, less the slab's r²SCAN+rVV10 Fermi level. The range is the span of those atoms' line-ups. That span is between single sites of a thin, relaxed slab, and isn't the mean's error. In 173 test designs the innermost atoms alone moved the mean by at most about 0.25 eV.", "bulk_HSE06_and_r2SCAN_edges_seconds_on_16_CPUs": 20, "crystals": ["MgTiO₃ is indexed in R-3, with a = 5.043 Å, c = 13.833 Å, as DFT relaxed it. It started from the Crystallography Open Database's entry 9003758, which PET-MAD relaxed first."], "structure_relaxed_by_PET_MAD": {"cell_angstrom": [[2.833, 4.172, 0.0], [-12.291, 8.345, 0.0], [0.0, 0.0, 29.778]], "elements": ["O", "O", "O", "O", "O", "O", "Mg", "Mg", "Ti", "Ti", "Ti", "Ti", "Mg", "Mg", "O", "O", "O", "O", "O", "O", "O", "O", "O", "O", "O", "O", "Mg", "Mg", "Ti", "Ti", "Ti", "Ti", "Mg", "Mg", "O", "O", "O", "O", "O", "O", "O", "O", "O", "O", "O", "O", "Mg", "Mg", "Ti", "Ti", "Ti", "Ti", "Mg", "Mg", "O", "O", "O", "O", "O", "O", "O", "O", "O", "O", "O", "O", "Mg", "Mg", "Ti", "Ti", "Ti", "Ti", "Mg", "Mg", "O", "O", "O", "O", "O", "O", "Rh", "Rh", "Rh", "Rh", "Rh", "Rh", "Rh", "Rh", "Rh", "Rh", "Rh", "Rh", "Rh", "Rh", "Rh", "Rh", "Rh", "Rh", "Rh", "Rh", "Rh", "Rh", "Rh", "Rh", "Rh", "Rh", "Rh", "Rh", "Rh", "Rh", "Rh", "Rh", "Rh", "Rh", "Rh", "Rh", "Rh", "Rh", "Rh", "Rh", "Rh", "Rh", "Rh", "Rh", "Rh", "Rh", "Rh", "Rh"], "positions_angstrom": [[-0.934, 2.451, 5.5], [-7.08, 6.624, 5.5], [-3.63, 3.218, 6.184], [-9.776, 7.39, 6.184], [1.459, 4.124, 6.15], [-4.686, 8.296, 6.15], [-5.586, 3.898, 6.618], [-11.731, 8.07, 6.618], [-2.428, 1.843, 6.478], [-8.574, 6.015, 6.478], [0.164, 3.041, 6.797], [-5.982, 7.214, 6.797], [-2.908, 4.89, 7.056], [-9.054, 9.063, 7.056], [-0.916, 4.713, 7.119], [-7.061, 8.885, 7.119], [-4.874, 5.633, 7.176], [-11.02, 9.806, 7.176], [-1.518, 2.239, 8.0], [-7.664, 6.412, 8.0], [-2.752, 6.767, 8.139], [-8.897, 10.94, 8.139], [0.715, 3.43, 8.873], [-5.43, 7.602, 8.873], [-3.309, 4.28, 8.94], [-9.455, 8.452, 8.94], [-1.298, 3.95, 9.203], [-7.443, 8.123, 9.203], [-4.438, 6.082, 9.178], [-10.583, 10.254, 9.178], [-1.737, 7.272, 9.631], [-7.882, 11.445, 9.631], [-1.51, 1.04, 9.638], [-7.656, 5.212, 9.638], [-5.668, 4.873, 9.895], [-11.813, 9.045, 9.895], [-0.72, 5.748, 9.95], [-6.866, 9.921, 9.95], [-3.394, 6.539, 10.678], [-9.54, 10.712, 10.678], [-1.357, 2.782, 10.856], [-7.502, 6.955, 10.856], [-4.021, 3.557, 11.616], [-10.164, 7.742, 11.596], [0.909, 4.455, 11.631], [-5.229, 8.634, 11.638], [-3.237, 8.288, 11.884], [-9.379, 12.473, 11.855], [-3.01, 2.04, 11.94], [-9.148, 6.223, 11.923], [-0.344, 3.282, 12.332], [-6.486, 7.455, 12.333], [-3.416, 5.365, 12.314], [-9.546, 9.538, 12.313], [-1.432, 5.012, 12.642], [-7.561, 9.206, 12.651], [0.677, 1.747, 12.651], [-5.449, 5.929, 12.635], [-2.002, 2.497, 13.469], [-8.143, 6.708, 13.434], [-3.238, 7.078, 13.543], [-9.373, 11.299, 13.501], [0.156, 3.725, 14.345], [-6.0, 7.886, 14.358], [-3.826, 4.576, 14.372], [-9.94, 8.803, 14.315], [-1.853, 4.301, 14.592], [-7.978, 8.516, 14.609], [1.233, 2.181, 14.574], [-4.949, 6.32, 14.592], [-2.277, 7.548, 15.052], [-8.391, 11.763, 15.002], [0.813, 5.436, 15.171], [-5.326, 9.627, 15.084], [0.054, 1.019, 15.404], [-6.194, 5.156, 15.196], [-1.254, 6.02, 15.428], [-7.296, 10.288, 15.385], [-3.893, 6.87, 16.027], [-9.969, 11.074, 15.911], [-11.33, 13.604, 17.894], [-9.986, 15.732, 17.689], [-12.621, 16.049, 17.783], [-15.492, 16.442, 17.761], [-11.127, 18.098, 17.613], [-13.999, 18.467, 17.809], [-16.786, 18.844, 17.766], [-19.503, 19.142, 17.508], [-15.38, 20.919, 17.812], [-18.03, 21.188, 17.826], [-8.709, 13.286, 17.64], [-7.146, 15.282, 17.895], [-10.022, 12.675, 19.979], [-8.668, 14.807, 19.935], [-11.377, 15.146, 19.985], [-14.152, 15.512, 19.915], [-10.022, 17.265, 19.929], [-12.689, 17.576, 19.913], [-15.41, 17.887, 19.879], [-18.29, 18.315, 19.917], [-14.09, 20.037, 19.986], [-16.823, 20.355, 19.985], [-19.659, 20.723, 19.789], [-18.16, 22.761, 19.971], [-8.743, 11.826, 22.091], [-7.327, 13.912, 22.091], [-10.084, 14.26, 22.091], [-12.84, 14.607, 22.091], [-8.667, 16.346, 22.091], [-11.424, 16.694, 22.091], [-14.18, 17.041, 22.091], [-16.937, 17.389, 22.091], [-12.764, 19.128, 22.091], [-15.521, 19.475, 22.091], [-18.278, 19.823, 22.091], [-16.861, 21.909, 22.091], [-11.475, 13.68, 24.278], [-10.058, 15.766, 24.278], [-12.815, 16.114, 24.278], [-15.572, 16.462, 24.278], [-11.398, 18.2, 24.278], [-14.155, 18.548, 24.278], [-16.912, 18.896, 24.278], [-19.668, 19.243, 24.278], [-15.495, 20.982, 24.278], [-18.252, 21.33, 24.278], [-8.718, 13.332, 24.278], [-7.302, 15.419, 24.278]]}, "structure_relaxed_by_DFT": {"cell_angstrom": [[2.833, 4.172, 0.0], [-12.291, 8.345, 0.0], [0.0, 0.0, 29.778]], "elements": ["O", "O", "O", "O", "O", "O", "Mg", "Mg", "Ti", "Ti", "Ti", "Ti", "Mg", "Mg", "O", "O", "O", "O", "O", "O", "O", "O", "O", "O", "O", "O", "Mg", "Mg", "Ti", "Ti", "Ti", "Ti", "Mg", "Mg", "O", "O", "O", "O", "O", "O", "O", "O", "O", "O", "O", "O", "Mg", "Mg", "Ti", "Ti", "Ti", "Ti", "Mg", "Mg", "O", "O", "O", "O", "O", "O", "O", "O", "O", "O", "O", "O", "Mg", "Mg", "Ti", "Ti", "Ti", "Ti", "Mg", "Mg", "O", "O", "O", "O", "O", "O", "Rh", "Rh", "Rh", "Rh", "Rh", "Rh", "Rh", "Rh", "Rh", "Rh", "Rh", "Rh", "Rh", "Rh", "Rh", "Rh", "Rh", "Rh", "Rh", "Rh", "Rh", "Rh", "Rh", "Rh", "Rh", "Rh", "Rh", "Rh", "Rh", "Rh", "Rh", "Rh", "Rh", "Rh", "Rh", "Rh", "Rh", "Rh", "Rh", "Rh", "Rh", "Rh", "Rh", "Rh", "Rh", "Rh", "Rh", "Rh"], "positions_angstrom": [[-0.934, 2.451, 5.5], [-7.08, 6.624, 5.5], [-3.63, 3.218, 6.184], [-9.776, 7.39, 6.184], [1.459, 4.124, 6.15], [-4.686, 8.296, 6.15], [-5.586, 3.898, 6.618], [-11.731, 8.07, 6.618], [-2.428, 1.843, 6.478], [-8.574, 6.015, 6.478], [0.164, 3.041, 6.797], [-5.982, 7.214, 6.797], [-2.908, 4.89, 7.056], [-9.054, 9.063, 7.056], [-0.916, 4.713, 7.119], [-7.061, 8.885, 7.119], [-4.874, 5.633, 7.176], [-11.02, 9.806, 7.176], [-1.518, 2.239, 8.0], [-7.664, 6.412, 8.0], [-2.752, 6.767, 8.139], [-8.897, 10.94, 8.139], [0.715, 3.43, 8.873], [-5.43, 7.602, 8.873], [-3.309, 4.28, 8.94], [-9.455, 8.452, 8.94], [-1.298, 3.95, 9.203], [-7.443, 8.123, 9.203], [-4.438, 6.082, 9.178], [-10.583, 10.254, 9.178], [-1.737, 7.272, 9.631], [-7.882, 11.445, 9.631], [-1.51, 1.04, 9.638], [-7.656, 5.212, 9.638], [-5.668, 4.873, 9.895], [-11.813, 9.045, 9.895], [-0.72, 5.748, 9.95], [-6.866, 9.921, 9.95], [-3.394, 6.539, 10.678], [-9.54, 10.712, 10.678], [-1.357, 2.782, 10.856], [-7.502, 6.955, 10.856], [-4.02, 3.559, 11.599], [-10.159, 7.744, 11.577], [0.915, 4.453, 11.616], [-5.224, 8.634, 11.621], [-3.239, 8.287, 11.899], [-9.376, 12.47, 11.864], [-3.004, 2.041, 11.936], [-9.139, 6.226, 11.924], [-0.329, 3.28, 12.332], [-6.475, 7.454, 12.335], [-3.405, 5.357, 12.315], [-9.531, 9.532, 12.309], [-1.423, 5.015, 12.631], [-7.552, 9.21, 12.64], [0.684, 1.742, 12.627], [-5.445, 5.927, 12.614], [-1.997, 2.494, 13.453], [-8.133, 6.71, 13.42], [-3.232, 7.065, 13.53], [-9.357, 11.294, 13.486], [0.166, 3.709, 14.322], [-5.978, 7.884, 14.331], [-3.811, 4.572, 14.34], [-9.923, 8.796, 14.283], [-1.844, 4.303, 14.582], [-7.961, 8.528, 14.598], [1.254, 2.16, 14.553], [-4.924, 6.319, 14.575], [-2.26, 7.552, 15.038], [-8.366, 11.755, 14.989], [0.825, 5.425, 15.122], [-5.311, 9.627, 15.068], [0.078, 1.0, 15.386], [-6.175, 5.145, 15.155], [-1.258, 6.014, 15.422], [-7.274, 10.29, 15.38], [-3.894, 6.896, 16.02], [-9.945, 11.056, 15.877], [-11.37, 13.576, 17.838], [-10.015, 15.701, 17.726], [-12.665, 16.046, 17.726], [-15.524, 16.419, 17.705], [-11.167, 18.092, 17.602], [-14.057, 18.452, 17.767], [-16.829, 18.818, 17.745], [-19.554, 19.105, 17.534], [-15.422, 20.894, 17.784], [-18.101, 21.172, 17.767], [-8.756, 13.292, 17.606], [-7.191, 15.275, 17.837], [-10.044, 12.659, 19.921], [-8.671, 14.776, 19.898], [-11.413, 15.133, 19.935], [-14.172, 15.496, 19.867], [-10.029, 17.237, 19.906], [-12.715, 17.556, 19.865], [-15.466, 17.88, 19.858], [-18.281, 18.266, 19.9], [-14.096, 19.994, 19.937], [-16.863, 20.347, 19.934], [-19.642, 20.694, 19.8], [-18.175, 22.747, 19.896], [-8.776, 11.813, 22.041], [-7.36, 13.899, 22.041], [-10.116, 14.247, 22.041], [-12.873, 14.594, 22.041], [-8.7, 16.333, 22.041], [-11.456, 16.681, 22.041], [-14.213, 17.028, 22.041], [-16.97, 17.376, 22.041], [-12.797, 19.115, 22.041], [-15.553, 19.462, 22.041], [-18.31, 19.81, 22.041], [-16.894, 21.896, 22.041], [-11.507, 13.667, 24.228], [-10.091, 15.754, 24.228], [-12.848, 16.101, 24.228], [-15.604, 16.449, 24.228], [-11.431, 18.187, 24.228], [-14.188, 18.535, 24.228], [-16.944, 18.883, 24.228], [-19.701, 19.23, 24.228], [-15.528, 20.969, 24.228], [-18.285, 21.317, 24.228], [-8.751, 13.32, 24.228], [-7.334, 15.406, 24.228]]}, "run_times": ["search of a film's placings with PET-MAD (128 atoms): 93 s on 16 vCPUs (AMD EPYC).", "r²SCAN+rVV10 relaxation of a slab, 5 runs (48 to 128 atoms): 41 to 497 s each on 16 vCPUs (AMD EPYC).", "r²SCAN+rVV10 levels of a slab (128 atoms): 84 s on 16 vCPUs (AMD EPYC)."]}